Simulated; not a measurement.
{"formula": "KTlGa2Br8", "space_group": "R-3", "property": "orbital make-up of the electronic states", "method": {"name": "r²SCAN+rVV10, with Löwdin's projections of the states", "program": "our DFT code", "known_error": "In our tests on 61 crystals, our DFT code and VASP agreed within 0.05 eV on a centre and 1 point on a share nine times in ten, but another choice of orbitals often changes a share by 10 to 60% of itself, and typically moves a centre by 0.1 eV, or by 0.3 for an early metal's d and 0.7 for a metal's p."}, "notes": ["Our DFT code projects the states on free atoms' orbitals, made orthogonal by Löwdin's method, and our own script averages over energy, so counts and shares are approximate.", "A shell's centre is the mean energy of the middle 80% of its filled states, over all its element's atoms, and its marks are the means around their 10% and 90% points. Its count includes its share of the bonds, so a formally empty shell has one too.", "Energies are from the valence-band top, and states are counted down to −17 eV. A shell may have gaps between its marks, so its centre is a mean and needn't be a level. Weight in a distant band can pull a mark far out, and the centre too.", "The shares of the highest filled and the lowest empty state are means over any states that are degenerate with them. Those within 0.3 eV can differ, since a flatter band nearby can outweigh that state.", "The rest of the states lies in shells that aren't named, such as most elements' outer s, or in no orbital, as between the atoms. Most metals' empty p shells aren't projected on, so their neighbours' counts and shares take in part of that weight.", "These states are calculated without spin–orbit coupling, which would split Br 4p and Tl 6p.", "The remaining notes are on the crystal's structure and ground state.", "Without spin–orbit coupling, the gap in r²SCAN+rVV10 of a halide of Tl or Pb is typically about 10% too narrow.", "With spin–orbit coupling a gap in r²SCAN+rVV10 is usually too narrow, so it needn't be nearer the real one than the gap without."], "values": {"filled_shells": {"K 3p": {"electrons_per_atom": 6.0, "centre_eV": -11.92, "lower_mark_eV": -11.9, "upper_mark_eV": -11.9}, "Tl 6s": {"electrons_per_atom": 2.0, "centre_eV": -3.19, "lower_mark_eV": -3.8, "upper_mark_eV": -0.6}, "Tl 6p": {"electrons_per_atom": 0.6, "centre_eV": null, "lower_mark_eV": null, "upper_mark_eV": -0.7}, "Ga 4s": {"electrons_per_atom": 0.9, "centre_eV": -6.87, "lower_mark_eV": -14.1, "upper_mark_eV": -5.1}, "Ga 4p": {"electrons_per_atom": 1.6, "centre_eV": null, "lower_mark_eV": null, "upper_mark_eV": -1.8}, "Br 4p": {"electrons_per_atom": 5.4, "centre_eV": -1.2, "lower_mark_eV": -3.3, "upper_mark_eV": -0.2}}, "shares_within_0.3_eV_of_the_valence_band_top_percent": {"Br 4p": 98, "the rest": 1}, "shares_within_0.3_eV_of_the_conduction_band_bottom_percent": {"Ga 4s": 40, "Br 4p": 34, "Tl 6p": 2, "Ga 4p": 1, "the rest": 23}, "shares_of_the_highest_filled_state_percent": {"Br 4p": 99, "Tl 6p": 1, "the rest": 1}, "shares_of_the_lowest_empty_state_percent": {"Ga 4s": 38, "Br 4p": 30, "the rest": 32}}, "structure": {"cell": {"a": 6.963, "c": 28.502}, "sites": [["K", "3a", 0, 0, 0], ["Tl", "3b", 0, 0, 0.5], ["Ga", "6c", 0, 0, 0.2409], ["Br", "6c", 0, 0, 0.1595], ["Br", "18f", 0.0106, 0.3977, 0.065]], "relaxed_in": "r²SCAN+rVV10", "starting_structure": "a calculated one from the Alexandria database"}, "ground_state": {"method": "r²SCAN+rVV10", "program": "our DFT code", "energy_above_hull_meV_per_atom": 17, "magnetic_order": "none"}, "notes_on_the_results": {"notes": ["Part of Tl 6p lies far down, among the s bands, which pull its lower mark down to −13.9 eV, and can pull its centre too, which comes out at −3.14 eV, so neither is given as a value.", "Part of Ga 4p lies far down, among the s bands, which pull its lower mark down to −13.9 eV, and can pull its centre too, which comes out at −5.81 eV, so neither is given as a value.", "The highest energy at which K 3p holds most of the states is −11.90 eV, and the next band begins 2.20 eV above that."]}, "run_times": {"this_property": ["Our DFT code, r²SCAN+rVV10 single point with density of states (12 atoms, 5×5×5 k-mesh, 10×10×10 k-mesh for the density of states): 70 s on 16 vCPUs (Intel Xeon)."]}}